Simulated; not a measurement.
{"formula": "LiSc2Te3", "space_group": "Immm", "property": "orbital make-up of the electronic states", "method": {"name": "r²SCAN+rVV10, with Löwdin's projections of the states", "program": "our DFT code", "known_error": "In our tests on 61 crystals, our DFT code and VASP agreed within 0.05 eV on a centre and 1 point on a share nine times in ten, but another choice of orbitals often changes a share by 10 to 60% of itself, and typically moves a centre by 0.1 eV, or by 0.3 for an early metal's d and 0.7 for a metal's p."}, "notes": ["Our DFT code projects the states on free atoms' orbitals, made orthogonal by Löwdin's method, and our own script averages over energy, so counts and shares are approximate.", "A shell's centre is the mean energy of the middle 80% of its filled states, over all its element's atoms, and its marks are the means around their 10% and 90% points. Its count includes its share of the bonds, so a formally empty shell has one too.", "Energies are from the Fermi level, and states are counted down to −17 eV. A shell may have gaps between its marks, so its centre is a mean and needn't be a level. Weight in a distant band can pull a mark far out, and the centre too.", "Densities of states are of both spins, and are converged to about 5%, except beside narrow peaks and in dips. Those at the Fermi level are averaged over about 0.1 eV, so beside a steep edge they take in its tail.", "The rest of the states lies in shells that aren't named, such as most elements' outer s, or in no orbital, as between the atoms. Most metals' empty p shells aren't projected on, so their neighbours' counts and shares take in part of that weight.", "The d shell of Sc is wide enough to take in part of the neighbours' states, so its weight in the filled states and at the Fermi level can be too high.", "These states are calculated without spin–orbit coupling, which would split Te 5p."], "structure": {"cell": {"a": 4.118, "b": 5.862, "c": 12.528}, "sites": [["Li", "2a", 0, 0, 0], ["Sc", "4i", 0, 0, 0.3344], ["Te", "2d", 0.5, 0, 0.5], ["Te", "4j", 0.5, 0, 0.1668]], "relaxed_in": "r²SCAN+rVV10", "starting_structure": "a calculated one from the Alexandria database"}, "values": {"filled_shells": {"Sc 3d": {"electrons_per_atom": 1.8, "centre_eV": -3.1, "lower_mark_eV": null, "upper_mark_eV": -0.2}, "Te 5s": {"electrons_per_atom": 1.7, "centre_eV": -12.26, "lower_mark_eV": -12.8, "upper_mark_eV": -11.4}, "Te 5p": {"electrons_per_atom": 4.8, "centre_eV": -3.88, "lower_mark_eV": -5.4, "upper_mark_eV": -2.4}}, "states_at_the_fermi_level_per_eV_per_atom": 0.45, "mean_states_per_eV_per_atom_in_ranges_from_the_fermi_level": {"−1.5 to 0 eV": 0.11, "−0.3 to 0 eV": 0.36, "0 to 0.3 eV": 0.55, "0 to 1.5 eV": 1.37}, "shares_at_the_fermi_level_percent": {"Sc 3d": 86, "Te 5p": 7, "the rest": 7}, "states_at_the_fermi_level_per_eV_per_atom_of_its_element": {"Sc 3d": 1.15, "Te 5s": 0.002, "Te 5p": 0.064}}, "ground_state": {"method": "r²SCAN+rVV10", "program": "our DFT code", "energy_above_hull_meV_per_atom": 30, "magnetic_order": "none"}, "notes_on_the_results": {"notes": ["Part of Sc 3d lies far down, among the s bands, which pull its lower mark down to −7.7 eV, so that isn't given as a value.", "Within 1.5 eV of the Fermi level the density of states, per eV and atom and averaged over about 0.1 eV, is highest (2.50) at +1.30 eV. Unaveraged, it is under 0.002, as in a gap or a very light band, from about −1.38 to −0.83 eV."]}, "run_times": {"this_property": ["Our DFT code, r²SCAN+rVV10 single point with density of states (6 atoms, 9×9×9 k-mesh, 17×17×17 k-mesh for the density of states): 24 s on 16 vCPUs (Intel Xeon)."]}}